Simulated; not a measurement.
{"formula": "In3VO6", "space_group": "R-3", "property": "relaxed structure and formation energy", "method": {"name": "r²SCAN+U (U = 1 eV on V)", "program": "dft", "known_error": "On oxides and halides with a U in our tests, it missed measured formation enthalpies by 0.03 eV per atom and volumes by 1% on average. Its competing phases and elements may have used any of our builds. Put on one zero, their energies agreed within 0.13 meV per atom in nine of ten, but about one magnetic run in fifty ended in another state."}, "notes": ["A learned potential took the relaxation's first steps, and DFT finished it. No distortion of lower symmetry was looked for, except any that an order of spins or orbitals brings, so the crystal may be unstable against one.", "The hull is built from a list of measured and predicted phases of these elements, in the same method. Most of those were relaxed by a learned potential and then loosely by DFT, which in a few left the potential's cell as it was.", "The energies of the metals with a U, and of O₂, F₂ and Cl₂, each have a shift that is fitted to measured formation enthalpies.", "A label such as V1 counts that element's sites, in the structure's order.", "The formation energy is relative to tetragonal In, V's fitted energy and O₂'s fitted energy.", "Our list of phases has no other structure of this formula, so none was compared.", "In our tests on oxides, the gap in r²SCAN with a U missed measured ones by 0.5 eV on average, and was about as often too wide as too narrow.", "r²SCAN+U can choose the wrong magnetic order, or give one to a crystal that really has none."], "caution": "Some of these results are doubtful; see the notes after them.", "structure": {"cell": {"a": 9.013, "c": 10.575}, "sites": [["In", "18f", 0.0421, 0.2676, 0.2061], ["V", "3a", 0, 0, 0], ["V", "3b", 0, 0, 0.5], ["O", "18f", 0.0246, 0.2061, 0.4023], ["O", "18f", 0.0261, 0.186, 0.8807]], "relaxed_in": "r²SCAN+U (U = 1 eV on V)", "before_relaxation": {"source": "a calculated one from the Alexandria database", "space_group": "R-3", "cell": {"a": 9.126, "c": 10.781}, "sites": [["In", "18f", 0.0418, 0.2672, 0.2074], ["V", "3a", 0, 0, 0], ["V", "3b", 0, 0, 0.5], ["O", "18f", 0.0254, 0.2071, 0.4028], ["O", "18f", 0.0263, 0.1857, 0.88]]}}, "values": {"formation_energy_eV_per_atom": -2.053, "energy_above_hull_meV_per_atom": 31, "band_gap_eV": 0.44, "gap_is_direct": false, "least_direct_gap_eV": 0.74, "density_g_per_cm3": 6.58, "volume_Å3_per_atom": 12.4, "magnetic_order": "ferromagnetic", "kind_of_order_is_decided_in_this_method": false, "net_moment_μB_per_formula_unit": 2.0, "dimensions_of_bonding": 3, "is_polar": false, "nearest_neighbours_Å": {"V–O": 2.02, "In–O": 2.13}, "neighbours": {"In": "6 O at 2.13 to 2.24 Å", "V1": "6 O at 2.02 Å [VO₆ octahedron, angles 85 to 95°]", "V2": "6 O at 2.04 Å [VO₆ octahedron, angles 83 to 97°]", "O1": "1 V at 2.04 Å and 3 In (1 at 2.13 and 2 at 2.24 Å)", "O2": "1 V at 2.02 Å and 3 In (1 at 2.15, 1 at 2.17 and 1 at 2.22 Å)"}, "shortest_distances_of_other_pairs_Å": {"In–V": 3.13, "In–In": 3.32}, "lowest_mixture_of_other_formulas": [{"formula": "In2O3", "space_group": "Ia-3", "share_of_atoms": 0.75, "formation_energy_eV_per_atom": -1.94, "structure_is_from": "the Materials Project"}, {"formula": "V2O3", "space_group": "C2/c", "share_of_atoms": 0.25, "formation_energy_eV_per_atom": -2.517, "structure_is_from": "the Materials Project"}], "energy_above_that_mixture_meV_per_atom": 31}, "notes_on_the_results": {"notes": ["The lowest orders that were compared lie within 1 meV per magnetic atom of each other, so in this method the crystal would order only below about 10 K, if at all, unless other pairs of spins couple more strongly.", "Through its 6 O, In shares edges with 4 In and 2 V, and corners with 4 In (In–O–In 122 to 125°) and 2 V. Through its 6 O, each V shares edges with 6 In, and corners with 6 In.", "The magnetic order is undecided, since the lowest states are too close to rank with confidence.", "The gap depends on the order: in r²SCAN+U and on the same k-points, another state, with a net moment of 1.0 μB per formula unit, has a gap that is 0.13 eV wider.", "Occupations of the d shells' natural orbitals, out of 1 for each spin, with U = 1 eV on V: V1, majority 0.99 × 2, 0.25 × 2, 0.12 and minority 0.22 × 2, 0.09, 0.06 × 2; V2, majority 0.99 × 2, 0.25 × 2, 0.10 and minority 0.21 × 2, 0.07 × 3.", "The electrons with a U may settle in several states, and this is the lowest that a search found in this cell.", "The band gap is indirect, from the zone-boundary point k = (0.5, 0.5, 0) to Γ. Both edges of the gap belong to the majority spin. The least direct gap within one spin lies at Γ. Here k is in the reciprocal axes of the conventional cell."]}, "run_times": {"relaxation_and_ground_state": ["The learned potential PET-OMat, first guess at the structure, which DFT may not use (20 atoms): 7 s on 4 vCPUs (AMD EPYC).", "r²SCAN+U single point (20 atoms, 54 k-points, spin-polarised): 1.8 min on 4 vCPUs (Intel Xeon Platinum 8259CL).", "r²SCAN+U search for the lowest filling of the orbitals, 2 runs (20 atoms, 3×3×3 k-mesh, spin-polarised, light settings): 32 s to 7.6 min each on 4 vCPUs.", "r²SCAN+U single point, 9 runs (20 atoms): from 6 s (3×3×3 k-mesh, spin-polarised, light settings) to 87 s (54 k-points, spin-polarised) on 4 vCPUs, summing to 5.2 min.", "r²SCAN+U single point, 13 runs (spin-polarised): from 5 s (20 atoms, 81 k-points, light settings) to 1.8 min (80 atoms, 40 k-points) on 16 vCPUs (AMD EPYC), summing to 7.3 min.", "r²SCAN+U relaxation (20 atoms, 81 k-points, spin-polarised, 5 steps): 4 s on one H100 GPU.", "r²SCAN+U single point with band energies (20 atoms, 160 k-points, bands at 79 k-points, spin-polarised): 23 s on 16 vCPUs (AMD EPYC).", "r²SCAN+U single point with band energies (20 atoms, 160 k-points, bands at 10 k-points, spin-polarised): 49 s on 4 vCPUs (Intel Xeon).", "Together these used 3.1 vCPU-hours and 4 s of an H100."]}}